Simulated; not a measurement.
{"formula": "YbAl2Se4", "space_group": "Cccm", "property": "relaxed structure and formation energy", "method": {"name": "r²SCAN", "program": "our DFT code", "known_error": "On compounds other than oxides and halides in our tests, it missed measured formation enthalpies by 0.06 eV per atom and volumes by 1.6% on average. Its competing phases and elements may have used any of our builds. Put on one zero, their energies agreed within 0.13 meV per atom in nine of ten, but about one magnetic run in fifty ended in another state."}, "notes": ["A learned potential took the relaxation's first steps, and DFT finished it. No distortion of lower symmetry was looked for, except any that an order of spins or orbitals brings, so the crystal may be unstable against one.", "The values with spin–orbit coupling rest on a further run, with no atom moved. All the others leave it out. In our tests on six compounds, our DFT code and VASP differed by 0.01 eV per atom on average in the coupling's effect on the formation energy.", "The hull is built from a list of measured and predicted phases of these elements, in the same method. Most of those were relaxed by a learned potential and then loosely by DFT, which in a few left the potential's cell as it was.", "A label such as Se1 counts that element's sites, in the structure's order.", "The formation energy is relative to fcc Yb, fcc Al and trigonal Se.", "Our list of phases has no other structure of this formula, so none was compared.", "r²SCAN binds trivalent Yb too weakly, by about 0.6 eV for each Yb atom beyond its usual error, and divalent YbCl₂ by 0.4, in our tests against measurement.", "With spin–orbit coupling a gap in r²SCAN is usually too narrow, so it needn't be nearer the real one than the gap without."], "values": {"formation_energy_eV_per_atom": -1.36, "energy_above_hull_meV_per_atom": 5, "cohesive_energy_eV_per_atom": 4.12, "band_gap_eV": 0.9, "gap_is_direct": true, "least_direct_gap_eV": 0.9, "density_g_per_cm3": 5.14, "volume_Å3_per_atom": 25.04, "magnetic_order": "none", "formation_energy_with_spin_orbit_eV_per_atom": -1.341, "band_gap_with_spin_orbit_eV": 0.42, "least_direct_gap_with_spin_orbit_eV": 0.42, "dimensions_of_bonding": 3, "is_polar": false, "nearest_neighbours_Å": {"Al–Se": 2.39, "Yb–Se": 3.13}, "neighbours": {"Yb": "8 Se (4 at 3.13 and 4 at 3.18 Å)", "Al": "4 Se (1 at 2.39, 2 at 2.40 and 1 at 2.42 Å) [AlSe₄ tetrahedron, angles 98 to 119°]", "Se1": "2 Al at 2.40 Å (81° apart) and 2 Yb at 3.18 Å", "Se2": "2 Al at 2.39 and 2.42 Å (82° apart) and 2 Yb at 3.13 Å"}, "shortest_distances_of_other_pairs_Å": {"Al–Al": 3.11, "Yb–Al": 3.83}, "lowest_mixture_of_other_formulas": [{"formula": "Al2Se3", "space_group": "Cc", "share_of_atoms": 0.714, "formation_energy_eV_per_atom": -1.006, "structure_is_from": "the Materials Project"}, {"formula": "YbSe", "space_group": "Fm-3m", "share_of_atoms": 0.286, "formation_energy_eV_per_atom": -2.265, "structure_is_from": "the Materials Project"}], "energy_above_that_mixture_meV_per_atom": 5}, "structure": {"cell": {"a": 6.237, "b": 10.593, "c": 10.61}, "sites": [["Yb", "4a", 0, 0, 0.25], ["Al", "8l", 0.0014, 0.2614, 0], ["Se", "8k", 0.25, 0.25, 0.1722], ["Se", "8l", 0.2319, 0.9212, 0]], "relaxed_in": "r²SCAN", "before_relaxation": {"source": "a guess, made by putting other elements into another crystal's structure, and relaxing or resizing it with learned potentials", "space_group": "Cccm", "cell": {"a": 6.207, "b": 10.599, "c": 10.603}, "sites": [["Yb", "4a", 0, 0, 0.25], ["Al", "8l", 0.0013, 0.2616, 0], ["Se", "8k", 0.25, 0.25, 0.1726], ["Se", "8l", 0.2322, 0.9216, 0]]}}, "notes_on_the_results": {"notes": ["Through its 8 Se, Yb shares edges with 2 Yb and 4 Al, and corners with 4 Yb and 8 Al. Through its 4 Se, Al shares edges with 2 Yb and 2 Al, and corners with 4 Yb.", "The relaxed crystal is itself among the listed phases, one built by analogy with a form of CaAl₂Se₄.", "No moments survive from a start with parallel spins.", "The band gap is direct, at Γ. The valence bands are as high at a point near k = (0.24, 1, 0), to within 0.01 eV. r²SCAN puts ytterbium's filled 4f states too high, so the real gap may be much wider than r²SCAN's. Here k is in the reciprocal axes of the conventional cell."]}, "run_times": {"relaxation_and_ground_state": ["The learned potential PET-MAD, first guess at the structure, which DFT may not use (14 atoms): 12 s on 4 vCPUs (Intel Xeon).", "Our DFT code, r²SCAN single point, 4 runs (14 atoms): from 14 s (32 k-points) to 34 s (32 k-points, spin-polarised) on 4 vCPUs (Intel Xeon), summing to 1.8 min.", "Our DFT code, r²SCAN relaxation (14 atoms, 48 k-points, 5 steps): 12 s on 16 vCPUs (Intel Xeon).", "Our DFT code, r²SCAN single point with band energies (14 atoms, 75 k-points, bands at 107 k-points): 17 s on 16 vCPUs (Intel Xeon).", "Our DFT code, r²SCAN single point with band energies (14 atoms, 75 k-points, bands at 15 k-points): 26 s on 4 vCPUs (Intel Xeon).", "Our DFT code, r²SCAN+SOC single point with band energies, 2 runs (14 atoms, 32 k-points): 13 s (bands at 9 k-points) and 19 s (with a search for the band edges over many further k-points) on 16 vCPUs (Intel Xeon).", "Together these used 26 vCPU-minutes."]}}